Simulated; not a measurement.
{"formula": "TlGaTe2", "space_group": "I4/mcm", "property": "relaxed structure and ground state", "method": {"name": "BEEF-vdW", "program": "VASP 6.6.1", "in_general": "The crystal is relaxed with density functional theory in VASP, a plane-wave PAW code, using BEEF-vdW, a nonlocal van der Waals functional that was trained on molecules, solids and surfaces, with spin. DFT starts from a learned potential's guess (PET-MAD or PET-OMat) where that lies near the starting structure, and from the starting structure too where the guess goes far. A few collinear magnetic orders are tried wherever a moment survives, and the relaxation keeps the starting symmetry unless such an order lowers it. All this is at 0 K, for perfectly ordered crystals, without zero-point energy, spin–orbit coupling or a Hubbard U. VASP gives the energies, forces and stresses, and our own optimiser moves the atoms and the cell, with the stress corrected for the finite cutoff.", "caveats": ["Spin–orbit coupling, which is left out, may narrow or close this gap. In our tests on 202 insulators with thallium, pooled over methods from PBE and r²SCAN to hybrids and G₀W₀, it took 0.15 eV off the gap in the median, and up to 1.0."]}, "values": {"volume_Å3_per_atom": 33.66, "density_g_per_cm3": 6.53, "formation_energy_eV_per_atom": -0.393, "band_gap_eV": 0.65, "least_direct_gap_eV": 0.74, "magnetic_order": "none"}, "structure": {"cell": {"a": 8.753, "c": 7.03}, "sites": [["Tl", "4a", 0, 0, 0.25], ["Ga", "4b", 0, 0.5, 0.25], ["Te", "8h", 0.1664, 0.6664, 0]], "relaxed_in": "BEEF-vdW", "starting_structure": "a measured one from the Crystallography Open Database", "before_relaxation": {"space_group": "I4/mcm", "cell": {"a": 8.429, "c": 6.865}, "sites": [["Tl", "4a", 0, 0, 0.25], ["Ga", "4b", 0, 0.5, 0.25], ["Te", "8h", 0.17, 0.67, 0]]}}, "measured": ["Measured at an unlisted temperature: a = 8.429 Å and c = 6.865 Å (Müller et al., Zeitschrift für anorganische und allgemeine Chemie 398, 207, 1973; COD 1527851). The relaxed volume is 10.4% larger. In the measured cell, the relaxed fractional coordinates put every atom within 0.05 Å of its measured place."], "notes_on_the_results": {"notes": ["Relaxed TlGaTe₂: space group I4/mcm, 8 atoms in the primitive cell, 33.66 Å³ per atom, 6.53 g/cm³", "Neighbours: Tl has 2 Tl at 3.51 Å and 8 Te at 3.71 Å. Ga has 4 Te at 2.71 Å [GaTe₄ tetrahedron, angles 99 to 115°]. Te has 2 Ga at 2.71 Å (81° apart) and 4 Tl at 3.71 Å. The shortest Ga–Ga distance is 3.51 Å.", "Formation energy: −0.393 eV per atom, from hcp Tl (space group P6_3/mmc), α-Ga (space group Cmce) and trigonal Te (space group P3_121).", "Magnetism: no moments survive from a start with parallel spins.", "Band gap (BEEF-vdW): 0.65 eV, indirect, from the zone-boundary point k = (1, 0, 0) to a point near k = (0.5, 0.5, 0.25). The least direct gap is 0.74 eV, at a point near k = (1, 0, 0.07). Spin–orbit coupling, which is left out, may narrow or close this gap. In our tests on 202 insulators with thallium, pooled over methods from PBE and r²SCAN to hybrids and G₀W₀, it took 0.15 eV off the gap in the median, and up to 1.0. Here k is in the reciprocal axes of the conventional cell."]}, "run_times": {"this_calculation": ["VASP, BEEF-vdW single point (8 atoms, 3×3×3 k-mesh, spin-polarised, light settings): 45 s on 16 vCPUs (AMD EPYC).", "The learned potential PET-OMat, finite-difference Hessian to precondition DFT's relaxation, 2 runs (8 atoms): 7 to 9 s each on 4 vCPUs (AMD EPYC).", "VASP, BEEF-vdW relaxation, 2 runs (8 atoms): 2.2 min (96 k-points, 3 steps) and 2.8 min (3×3×3 k-mesh, 4 steps) on 16 vCPUs (AMD EPYC).", "VASP, BEEF-vdW single point with band energies (8 atoms, 96 k-points, bands at 107 k-points): 2.7 min on 16 vCPUs (AMD EPYC).", "Together these used 2.3 vCPU-hours."]}}